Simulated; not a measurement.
{"formula": "Sr2SnGeTe4", "space_group": "P2/m", "property": "orbital make-up of the electronic states", "method": {"name": "r²SCAN+rVV10, with Löwdin's projections of the states", "program": "our DFT code", "known_error": "In our tests on 61 crystals, our DFT code and VASP agreed within 0.05 eV on a centre and 1 point on a share nine times in ten, but another choice of orbitals often changes a share by 10 to 60% of itself, and typically moves a centre by 0.1 eV, or by 0.3 for an early metal's d and 0.7 for a metal's p."}, "notes": ["Our DFT code projects the states on free atoms' orbitals, made orthogonal by Löwdin's method, and our own script averages over energy, so counts and shares are approximate.", "A shell's centre is the mean energy of the middle 80% of its filled states, over all its element's atoms, and its marks are the means around their 10% and 90% points. Its count includes its share of the bonds, so a formally empty shell has one too.", "Energies are from the valence-band top, and states are counted down to −17 eV. A shell may have gaps between its marks, so its centre is a mean and needn't be a level. Weight in a distant band can pull a mark far out, and the centre too.", "The shares of the highest filled and the lowest empty state are means over any states that are degenerate with them. Those within 0.3 eV can differ, since a flatter band nearby can outweigh that state.", "The rest of the states lies in shells that aren't named, such as most elements' outer s, or in no orbital, as between the atoms. Most metals' empty p shells aren't projected on, so their neighbours' counts and shares take in part of that weight.", "The empty d shell of Sr is projected on for the shares, and not for the counts.", "The d shell of Sr is wide enough to take in part of the neighbours' states, so its weight in the filled states can be too high.", "These states are calculated without spin–orbit coupling, which would split Sn 5p and Te 5p.", "The remaining notes are on the crystal's structure and ground state.", "The gap in r²SCAN+rVV10 is typically 20 to 30% too narrow, by our tests.", "With spin–orbit coupling a gap in r²SCAN+rVV10 is usually too narrow, so it needn't be nearer the real one than the gap without."], "structure": {"cell": {"a": 7.858, "b": 4.532, "c": 7.94, "beta": 109.21}, "sites": [["Sr", "1a", 0, 0, 0], ["Sr", "1e", 0.5, 0.5, 0], ["Sn", "1f", 0, 0.5, 0.5], ["Ge", "1g", 0.5, 0, 0.5], ["Te", "2m", 0.2525, 0, 0.7331], ["Te", "2n", 0.2655, 0.5, 0.2727]], "relaxed_in": "r²SCAN+rVV10", "starting_structure": "a calculated one from the Alexandria database"}, "values": {"filled_shells": {"Sn 5s": {"electrons_per_atom": 1.9, "centre_eV": -5.39, "lower_mark_eV": -8.8, "upper_mark_eV": -0.3}, "Sn 5p": {"electrons_per_atom": 1.8, "centre_eV": null, "lower_mark_eV": null, "upper_mark_eV": -1.8}, "Ge 4s": {"electrons_per_atom": 2.0, "centre_eV": -7.0, "lower_mark_eV": -10.1, "upper_mark_eV": -1.0}, "Ge 4p": {"electrons_per_atom": 1.9, "centre_eV": null, "lower_mark_eV": null, "upper_mark_eV": -1.8}, "Te 5s": {"electrons_per_atom": 1.8, "centre_eV": -10.65, "lower_mark_eV": -11.3, "upper_mark_eV": -8.8}, "Te 5p": {"electrons_per_atom": 4.8, "centre_eV": -1.98, "lower_mark_eV": -4.1, "upper_mark_eV": -0.7}}, "shares_within_0.3_eV_of_the_valence_band_top_percent": {"Te 5p": 60, "Sn 5s": 22, "Sr 4d": 13, "Te 5s": 1, "Ge 4s": 1, "Ge 4p": 1, "Sn 5p": 1, "the rest": 2}, "shares_within_0.3_eV_of_the_conduction_band_bottom_percent": {"Ge 4p": 46, "Sn 5p": 18, "Te 5s": 14, "Te 5p": 8, "Sr 4d": 5, "the rest": 9}, "shares_of_the_highest_filled_state_percent": {"Te 5p": 69, "Sn 5s": 23, "Ge 4s": 3, "Te 5s": 1, "the rest": 3}, "shares_of_the_lowest_empty_state_percent": {"Ge 4p": 49, "Te 5s": 19, "Sn 5p": 16, "Sr 4d": 2, "Te 5p": 2, "the rest": 12}}, "ground_state": {"method": "r²SCAN+rVV10", "program": "our DFT code", "energy_above_hull_meV_per_atom": 102, "magnetic_order": "none"}, "notes_on_the_results": {"notes": ["Part of Sn 5p lies far down, among the s bands, which pull its lower mark down to −10.4 eV, and can pull its centre too, which comes out at −3.61 eV, so neither is given as a value.", "Part of Ge 4p lies far down, among the s bands, which pull its lower mark down to −9.2 eV, and can pull its centre too, which comes out at −3.43 eV, so neither is given as a value."]}, "run_times": {"this_property": ["Our DFT code, r²SCAN+rVV10 single point with density of states, 2 runs (8 atoms, 96 k-points, 768-point k-mesh for the density of states): 42 to 54 s each on 16 vCPUs (Intel Xeon).", "Of these, the runs added for the analysis of the shells (methods run: r²SCAN+rVV10) used 14 vCPU-minutes.", "Of these, the runs added for the analysis of the band edges (methods run: r²SCAN+rVV10) used 11 vCPU-minutes.", "A calculation may also rest on runs that weren't added for it."]}}